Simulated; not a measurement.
{"series": "Responses to fields and strains: Wurtzites with 3 Be on cation sites and 1 anion vacancy, in a cell of 48 formula units, stress-free", "what_changes": "the host", "about": "These values are gathered from the members' own records, and the series may have further members that aren't given here. A pair of members is compared in the methods that have both. The methods disagree on it if two put it in opposite orders, each by more than any stated margin, and it's otherwise too close to tell if one is within that margin. Signs are counted likewise. A percentage is null where the mean size is within the margin. Agreement between methods doesn't show that they're right.", "quantities": [{"quantity": "the wurtzite phase's static permittivity along c", "methods_and_checks": [{"for": ["AlN", "Al0.75Sc0.25N", "Al0.67Sc0.33N"], "about": "DFT, for one domain at 0 K, from structures that the learned potential PET-MAD proposed. Each functional has its own relaxations. Against measurements, the static permittivity of stress-free cells in r²SCAN+rVV10 had errors of −35 to +15% (9 values) in AlN and its alloys."}, {"for": ["GaN"], "about": "DFT, for one domain at 0 K, from structures that the learned potential PET-MAD proposed. Each functional has its own relaxations. Against measurements, the static permittivity of stress-free cells in r²SCAN+rVV10 had errors of +0 to +1% (2 values) in GaN."}], "members": [{"member": "AlN", "r²SCAN+rVV10": 9.36, "r²SCAN": 9.36, "PBEsol": 10.02, "LDA": 9.76, "HSE06": 9.27}, {"member": "GaN", "r²SCAN+rVV10": 10.53, "r²SCAN": 10.58, "PBEsol": 11.2, "LDA": 10.74, "HSE06": 10.15}, {"member": "Al0.75Sc0.25N", "r²SCAN+rVV10": 11.77, "r²SCAN": 11.77, "PBEsol": 12.57, "LDA": 12.35, "HSE06": 11.61}, {"member": "Al0.67Sc0.33N", "r²SCAN+rVV10": 13.21, "r²SCAN": 13.13, "PBEsol": 14.51, "LDA": 14.36, "HSE06": 12.94}], "agreement": {"margin": 0.05, "all methods": {"on_each_member's_sign": {"agree": 4, "disagree": 0}, "on_each_pair's_order": {"agree": 6, "disagree": 0}}, "r²SCAN against r²SCAN+rVV10": {"on_each_member's_sign": {"agree": 4, "disagree": 0}, "on_each_pair's_order": {"agree": 6, "disagree": 0}, "mean_difference": -0.0075, "mean_absolute_difference_as_percent_of_the_mean_size": 0.3, "mean_absolute_difference_in_changes_between_members_as_percent_of_their_mean_size": 3.0}, "PBEsol against r²SCAN+rVV10": {"on_each_member's_sign": {"agree": 4, "disagree": 0}, "on_each_pair's_order": {"agree": 6, "disagree": 0}, "mean_difference": 0.857, "mean_absolute_difference_as_percent_of_the_mean_size": 7.6, "mean_absolute_difference_in_changes_between_members_as_percent_of_their_mean_size": 16.0}, "LDA against r²SCAN+rVV10": {"on_each_member's_sign": {"agree": 4, "disagree": 0}, "on_each_pair's_order": {"agree": 6, "disagree": 0}, "mean_difference": 0.585, "mean_absolute_difference_as_percent_of_the_mean_size": 5.2, "mean_absolute_difference_in_changes_between_members_as_percent_of_their_mean_size": 23.5}, "HSE06 against r²SCAN+rVV10": {"on_each_member's_sign": {"agree": 4, "disagree": 0}, "on_each_pair's_order": {"agree": 6, "disagree": 0}, "mean_difference": -0.225, "mean_absolute_difference_as_percent_of_the_mean_size": 2.0, "mean_absolute_difference_in_changes_between_members_as_percent_of_their_mean_size": 7.7}}}, {"quantity": "the wurtzite phase's e33, in C/m²", "methods_and_checks": [{"for": ["AlN", "Al0.75Sc0.25N", "Al0.67Sc0.33N"], "about": "DFT, for one domain at 0 K, from structures that the learned potential PET-MAD proposed. Each functional has its own relaxations. Against measurements, the constants e of stress-free cells in r²SCAN+rVV10 had errors of −13 to +24% (14 values) in AlN and its alloys."}, {"for": ["GaN"], "about": "DFT, for one domain at 0 K, from structures that the learned potential PET-MAD proposed. Each functional has its own relaxations. This quantity wasn't checked against measurements in GaN."}], "members": [{"member": "AlN", "r²SCAN+rVV10": 1.53, "r²SCAN": 1.48, "PBEsol": 1.61, "LDA": 1.67, "HSE06": 1.54}, {"member": "GaN", "r²SCAN+rVV10": 0.79, "r²SCAN": 0.73, "PBEsol": 0.76, "LDA": 0.82, "HSE06": 0.76}, {"member": "Al0.75Sc0.25N", "r²SCAN+rVV10": 2.1, "r²SCAN": 2.02, "PBEsol": 2.19, "LDA": 2.3, "HSE06": 2.11}, {"member": "Al0.67Sc0.33N", "r²SCAN+rVV10": 2.56, "r²SCAN": 2.43, "PBEsol": 2.77, "LDA": 2.91, "HSE06": 2.52}], "agreement": {"margin": 0.015, "all methods": {"on_each_member's_sign": {"agree": 4, "disagree": 0}, "on_each_pair's_order": {"agree": 6, "disagree": 0}}, "r²SCAN against r²SCAN+rVV10": {"on_each_member's_sign": {"agree": 4, "disagree": 0}, "on_each_pair's_order": {"agree": 6, "disagree": 0}, "mean_difference": -0.08, "mean_absolute_difference_as_percent_of_the_mean_size": 4.6, "mean_absolute_difference_in_changes_between_members_as_percent_of_their_mean_size": 4.4}, "PBEsol against r²SCAN+rVV10": {"on_each_member's_sign": {"agree": 4, "disagree": 0}, "on_each_pair's_order": {"agree": 6, "disagree": 0}, "mean_difference": 0.0875, "mean_absolute_difference_as_percent_of_the_mean_size": 5.9, "mean_absolute_difference_in_changes_between_members_as_percent_of_their_mean_size": 12.4}, "LDA against r²SCAN+rVV10": {"on_each_member's_sign": {"agree": 4, "disagree": 0}, "on_each_pair's_order": {"agree": 6, "disagree": 0}, "mean_difference": 0.18, "mean_absolute_difference_as_percent_of_the_mean_size": 10.3, "mean_absolute_difference_in_changes_between_members_as_percent_of_their_mean_size": 17.3}, "HSE06 against r²SCAN+rVV10": {"on_each_member's_sign": {"agree": 4, "disagree": 0}, "on_each_pair's_order": {"agree": 6, "disagree": 0}, "mean_difference": -0.0125, "mean_absolute_difference_as_percent_of_the_mean_size": 1.3, "mean_absolute_difference_in_changes_between_members_as_percent_of_their_mean_size": 3.2}}}, {"quantity": "the wurtzite phase's d33 with its plane clamped, in pm/V", "methods_and_checks": [{"for": ["AlN", "Al0.75Sc0.25N", "Al0.67Sc0.33N"], "about": "DFT, for one domain at 0 K, from structures that the learned potential PET-MAD proposed. Each functional has its own relaxations. Against measurements, the constants d of stress-free cells in r²SCAN+rVV10 had errors of −22 to +28% (9 values) in AlN and its alloys."}, {"for": ["GaN"], "about": "DFT, for one domain at 0 K, from structures that the learned potential PET-MAD proposed. Each functional has its own relaxations. This quantity wasn't checked against measurements in GaN."}], "members": [{"member": "AlN", "r²SCAN+rVV10": 4.29, "r²SCAN": 4.14, "PBEsol": 4.92, "LDA": 4.89, "HSE06": 4.34}, {"member": "GaN", "r²SCAN+rVV10": 2.07, "r²SCAN": 1.92, "PBEsol": 2.1, "LDA": 2.12, "HSE06": 2.0}, {"member": "Al0.75Sc0.25N", "r²SCAN+rVV10": 8.65, "r²SCAN": 8.29, "PBEsol": 9.97, "LDA": 10.16, "HSE06": 8.76}, {"member": "Al0.67Sc0.33N", "r²SCAN+rVV10": 13.05, "r²SCAN": 11.89, "PBEsol": 15.76, "LDA": 16.14, "HSE06": 12.57}], "agreement": {"margin": 0.05, "all methods": {"on_each_member's_sign": {"agree": 4, "disagree": 0}, "on_each_pair's_order": {"agree": 6, "disagree": 0}}, "r²SCAN against r²SCAN+rVV10": {"on_each_member's_sign": {"agree": 4, "disagree": 0}, "on_each_pair's_order": {"agree": 6, "disagree": 0}, "mean_difference": -0.455, "mean_absolute_difference_as_percent_of_the_mean_size": 6.5, "mean_absolute_difference_in_changes_between_members_as_percent_of_their_mean_size": 8.7}, "PBEsol against r²SCAN+rVV10": {"on_each_member's_sign": {"agree": 4, "disagree": 0}, "on_each_pair's_order": {"agree": 6, "disagree": 0}, "mean_difference": 1.17, "mean_absolute_difference_as_percent_of_the_mean_size": 16.7, "mean_absolute_difference_in_changes_between_members_as_percent_of_their_mean_size": 23.4}, "LDA against r²SCAN+rVV10": {"on_each_member's_sign": {"agree": 4, "disagree": 0}, "on_each_pair's_order": {"agree": 6, "disagree": 0}, "mean_difference": 1.31, "mean_absolute_difference_as_percent_of_the_mean_size": 18.7, "mean_absolute_difference_in_changes_between_members_as_percent_of_their_mean_size": 26.9}, "HSE06 against r²SCAN+rVV10": {"on_each_member's_sign": {"agree": 4, "disagree": 0}, "on_each_pair's_order": {"agree": 6, "disagree": 0}, "mean_difference": -0.0975, "mean_absolute_difference_as_percent_of_the_mean_size": 2.5, "mean_absolute_difference_in_changes_between_members_as_percent_of_their_mean_size": 5.1}}}, {"quantity": "the wurtzite phase's thickness coupling kt², in %", "methods_and_checks": [{"for": ["AlN", "Al0.75Sc0.25N", "Al0.67Sc0.33N"], "about": "DFT, for one domain at 0 K, from structures that the learned potential PET-MAD proposed. Each functional has its own relaxations. Against measurements, the coupling of stress-free cells in r²SCAN+rVV10 had errors of −4 to +94% (7 values) in AlN and its alloys."}, {"for": ["GaN"], "about": "DFT, for one domain at 0 K, from structures that the learned potential PET-MAD proposed. Each functional has its own relaxations. This quantity wasn't checked against measurements in GaN."}], "members": [{"member": "AlN", "r²SCAN+rVV10": 7.3, "r²SCAN": 6.9, "PBEsol": 8.2, "LDA": 8.7, "HSE06": 7.5}, {"member": "GaN", "r²SCAN+rVV10": 1.7, "r²SCAN": 1.5, "PBEsol": 1.6, "LDA": 1.8, "HSE06": 1.7}, {"member": "Al0.75Sc0.25N", "r²SCAN+rVV10": 14.8, "r²SCAN": 13.9, "PBEsol": 16.4, "LDA": 17.6, "HSE06": 15.2}, {"member": "Al0.67Sc0.33N", "r²SCAN+rVV10": 22.2, "r²SCAN": 19.9, "PBEsol": 25.3, "LDA": 26.9, "HSE06": 21.7}], "agreement": {"margin": 0.15, "all methods": {"on_each_member's_sign": {"agree": 4, "disagree": 0}, "on_each_pair's_order": {"agree": 6, "disagree": 0}}, "r²SCAN against r²SCAN+rVV10": {"on_each_member's_sign": {"agree": 4, "disagree": 0}, "on_each_pair's_order": {"agree": 6, "disagree": 0}, "mean_difference": -0.95, "mean_absolute_difference_as_percent_of_the_mean_size": 8.3, "mean_absolute_difference_in_changes_between_members_as_percent_of_their_mean_size": 9.9}, "PBEsol against r²SCAN+rVV10": {"on_each_member's_sign": {"agree": 4, "disagree": 0}, "on_each_pair's_order": {"agree": 6, "disagree": 0}, "mean_difference": 1.37, "mean_absolute_difference_as_percent_of_the_mean_size": 12.4, "mean_absolute_difference_in_changes_between_members_as_percent_of_their_mean_size": 14.9}, "LDA against r²SCAN+rVV10": {"on_each_member's_sign": {"agree": 4, "disagree": 0}, "on_each_pair's_order": {"agree": 6, "disagree": 0}, "mean_difference": 2.25, "mean_absolute_difference_as_percent_of_the_mean_size": 19.6, "mean_absolute_difference_in_changes_between_members_as_percent_of_their_mean_size": 22.0}, "HSE06 against r²SCAN+rVV10": {"on_each_member's_sign": {"agree": 4, "disagree": 0}, "on_each_pair's_order": {"agree": 6, "disagree": 0}, "mean_difference": 0.025, "mean_absolute_difference_as_percent_of_the_mean_size": 2.4, "mean_absolute_difference_in_changes_between_members_as_percent_of_their_mean_size": 4.2}}}, {"quantity": "the wurtzite phase's C33, in GPa", "methods_and_checks": [{"for": ["AlN", "Al0.75Sc0.25N", "Al0.67Sc0.33N"], "about": "DFT, for one domain at 0 K, from structures that the learned potential PET-MAD proposed. Each functional has its own relaxations. Against measurements, the stiffness of stress-free cells in r²SCAN+rVV10 had errors of −16 to +14% (19 values) in AlN and its alloys."}, {"for": ["GaN"], "about": "DFT, for one domain at 0 K, from structures that the learned potential PET-MAD proposed. Each functional has its own relaxations. Against measurements, the stiffness of stress-free cells in r²SCAN+rVV10 had errors of −2 to +5% (5 values) in GaN."}], "members": [{"member": "AlN", "r²SCAN+rVV10": 356.0, "r²SCAN": 356.0, "PBEsol": 327.0, "LDA": 343.0, "HSE06": 354.0}, {"member": "GaN", "r²SCAN+rVV10": 383.0, "r²SCAN": 379.0, "PBEsol": 362.0, "LDA": 387.0, "HSE06": 382.0}, {"member": "Al0.75Sc0.25N", "r²SCAN+rVV10": 242.0, "r²SCAN": 244.0, "PBEsol": 220.0, "LDA": 226.0, "HSE06": 241.0}, {"member": "Al0.67Sc0.33N", "r²SCAN+rVV10": 196.0, "r²SCAN": 204.0, "PBEsol": 175.0, "LDA": 180.0, "HSE06": 201.0}], "agreement": {"margin": 1.5, "all methods": {"on_each_member's_sign": {"agree": 4, "disagree": 0}, "on_each_pair's_order": {"agree": 6, "disagree": 0}}, "r²SCAN against r²SCAN+rVV10": {"on_each_member's_sign": {"agree": 4, "disagree": 0}, "on_each_pair's_order": {"agree": 6, "disagree": 0}, "mean_difference": 1.5, "mean_absolute_difference_as_percent_of_the_mean_size": 1.2, "mean_absolute_difference_in_changes_between_members_as_percent_of_their_mean_size": 5.6}, "PBEsol against r²SCAN+rVV10": {"on_each_member's_sign": {"agree": 4, "disagree": 0}, "on_each_pair's_order": {"agree": 6, "disagree": 0}, "mean_difference": -23.2, "mean_absolute_difference_as_percent_of_the_mean_size": 7.9, "mean_absolute_difference_in_changes_between_members_as_percent_of_their_mean_size": 3.7}, "LDA against r²SCAN+rVV10": {"on_each_member's_sign": {"agree": 4, "disagree": 0}, "on_each_pair's_order": {"agree": 6, "disagree": 0}, "mean_difference": -10.2, "mean_absolute_difference_as_percent_of_the_mean_size": 4.2, "mean_absolute_difference_in_changes_between_members_as_percent_of_their_mean_size": 9.3}, "HSE06 against r²SCAN+rVV10": {"on_each_member's_sign": {"agree": 4, "disagree": 0}, "on_each_pair's_order": {"agree": 6, "disagree": 0}, "mean_difference": 0.25, "mean_absolute_difference_as_percent_of_the_mean_size": 0.8, "mean_absolute_difference_in_changes_between_members_as_percent_of_their_mean_size": 3.1}}}]}